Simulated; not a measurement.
{"formula": "MnIr2Ga8", "space_group": "C2/m", "property": "Bader charges", "method": {"name": "r²SCAN, with Bader's analysis of the density", "program": "our DFT code", "known_error": "In our tests on over 100 crystals, our DFT code's and VASP's mean charges of an element differed by 0.01 e in the median, and by about 0.3 e at most, in perchlorates, where our DFT code's match a calculation with all the electrons."}, "notes": ["Sites are numbered by element in the order of the structure's list, and are given only where an element's atoms differ by 0.05 e or more.", "A Bader charge is not an oxidation state: in a salt it's usually smaller, and in an alloy it also counts how the atoms share the space.", "Our own script averages the atoms' charges, and gives any maximum of the density on a bond between two like atoms of a non-metal or metalloid to those atoms.", "Electrons between the atoms, as in an electride, count as an atom's unless the density has a maximum there.", "The values leave out spin–orbit coupling.", "The remaining notes are on the crystal's structure and ground state.", "r²SCAN can give a metal moments that are too large, or that the real one lacks, and can choose the wrong order."], "values": {"mean_charges_e": {"Mn": 0.02, "Ir": -1.39, "Ga": 0.34}, "charges_of_unlike_sites_e": {"Ga1": 0.24, "Ga2": 0.59, "Ga3": 0.27}, "mean_basin_volumes_Å3": {"Mn": 12.9, "Ir": 23.5, "Ga": 17.0}}, "structure": {"cell": {"a": 10.662, "b": 8.641, "c": 4.584, "beta": 112.15}, "sites": [["Mn", "2a", 0, 0, 0], ["Ir", "4i", 0.3164, 0, 0.0579], ["Ga", "4i", 0.1307, 0, 0.5406], ["Ga", "4i", 0.4233, 0, 0.66], ["Ga", "8j", 0.1335, 0.2219, 0.0122]], "relaxed_in": "r²SCAN", "starting_structure": "a calculated one from the Alexandria database"}, "ground_state": {"method": "r²SCAN", "program": "our DFT code", "energy_above_hull_meV_per_atom": 102, "magnetic_order": "antiferromagnetic"}, "run_times": {"this_property": ["Our DFT code, r²SCAN single point with Bader charges (22 atoms, 245 k-points, spin-polarised): 97 s on 16 vCPUs (AMD EPYC)."]}}